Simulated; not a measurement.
{"series": "cyclo[C(CHC)CCCHCHCH]*, on the clean faces of conductors", "what_changes": "the face", "about": "These values are gathered from the members' own records, and the series may have further members that aren't given here. A pair of members is compared in the methods that have both. The methods disagree on it if two put it in opposite orders, each by more than any stated margin, and it's otherwise too close to tell if one is within that margin. Signs are counted likewise. A percentage is null where the mean size is within the margin. Agreement between methods doesn't show that they're right.", "quantities": [{"quantity": "the energy of 8 CH4(g) → cyclo[C(CHC)CCCHCHCH]* + 14 H2(g), in eV", "methods_and_checks": ["Plane-wave PAW DFT. rev-vdW-DF2 made the structures and vibrations, from starts that learned potentials proposed, and r²SCAN+rVV10, optB88-vdW and RPBE are single points on those structures. optB88-vdW is close kin to rev-vdW-DF2, so their agreement shows little, and RPBE has no dispersion, so it binds large fragments too weakly. A star marks what is adsorbed. Each fragment is alone in its cell on a clean face, where a film that grows is crowded and rough. Energies are electronic, with no zero-point energy unless they say so. Against 9 binding energies of H, O and small molecules on Ru, Rh and Ir, derived from measurements, the mean absolute error was 0.33 eV (29% of the mean size) in rev-vdW-DF2, 0.49 (43%) in r²SCAN+rVV10, 0.33 (29%) in optB88-vdW and 0.29 (25%) in RPBE. In rev-vdW-DF2, all of them were too strong. RPBE's error is mostly that of NH₃ and two alkanes, which it binds too weakly or not at all. In rev-vdW-DF2, 7 differences between them of over 0.2 eV (0.61 on average) were 25% off, and 100% had the right sign. So rev-vdW-DF2 missed our pass mark (0.2 eV and 25%, with differences under 50% off and 85% right in sign). Trends between faces are barely tested. No measured case had a halogen, a precursor or a large ligand, or was on Mo or a compound."], "members": [{"member": "Mo(321)", "rev-vdW-DF2": 6.14, "r²SCAN+rVV10": 7.13, "optB88-vdW": 6.38, "RPBE": 9.03}, {"member": "Ru(0001)", "rev-vdW-DF2": 7.65, "r²SCAN+rVV10": 8.69, "optB88-vdW": 7.75, "RPBE": 10.15}, {"member": "Ru(10-11)", "rev-vdW-DF2": 6.95, "r²SCAN+rVV10": 7.89, "optB88-vdW": 7.24, "RPBE": 9.94}], "agreement": {"margin": 0.05, "all methods but RPBE": {"on_each_member's_sign": {"agree": 3, "disagree": 0}, "on_each_pair's_order": {"agree": 3, "disagree": 0}}, "all methods": {"on_each_member's_sign": {"agree": 3, "disagree": 0}, "on_each_pair's_order": {"agree": 3, "disagree": 0}}, "r²SCAN+rVV10 against rev-vdW-DF2": {"on_each_member's_sign": {"agree": 3, "disagree": 0}, "on_each_pair's_order": {"agree": 3, "disagree": 0}, "mean_difference": 0.99, "mean_absolute_difference_as_percent_of_the_mean_size": 14.3, "mean_absolute_difference_in_changes_between_members_as_percent_of_their_mean_size": 6.6}, "optB88-vdW against rev-vdW-DF2": {"on_each_member's_sign": {"agree": 3, "disagree": 0}, "on_each_pair's_order": {"agree": 3, "disagree": 0}, "mean_difference": 0.21, "mean_absolute_difference_as_percent_of_the_mean_size": 3.0, "mean_absolute_difference_in_changes_between_members_as_percent_of_their_mean_size": 12.6}, "RPBE against rev-vdW-DF2": {"on_each_member's_sign": {"agree": 3, "disagree": 0}, "on_each_pair's_order": {"agree": 3, "disagree": 0}, "mean_difference": 2.79, "mean_absolute_difference_as_percent_of_the_mean_size": 40.4, "mean_absolute_difference_in_changes_between_members_as_percent_of_their_mean_size": 32.5}}}]}